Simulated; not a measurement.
{"formula": "Ba2CuTeO6", "space_group": "P-1", "property": "the electronic and static permittivities, Born charges and optical vibrations at Γ", "method": {"name": "the dielectric response, starting from the crystal as relaxed in r²SCANh", "program": "our DFT code", "run_in": "r²SCAN, with HSE06's ε∞", "as_run": ["A magnet's response isn't set up here in r²SCANh, so the crystal was relaxed again in r²SCAN. Its cell is then 0.9% larger, and its gap on the k-mesh is 1.21 eV."], "in_general": "Perturbation theory gives the electronic permittivity and, except in most magnets, the Born charges. Where it can't take the ground state's functional, another stands in. Harmonic vibrations give the ions' part. Against measurements, r²SCAN's electronic permittivity was typically 5% off (HSE06's 2%), at worst 31% high or 66% low, and the top frequency 3%. Across 120 crystals, r²SCAN's static permittivity was typically 4% off below 20, and 21% above. Our DFT code gives the electrons' response and force constants. A repeat uses VASP. Our own scripts take slopes where runs give only forces or Berry phases, impose symmetry and sum rules, find the modes, and apply Gonze and Lee's formulas.", "caveats": ["Our DFT code calculated the vibrations at Γ and the Born charges in r²SCAN, from the forces and the Berry phases with atoms moved, for the relaxed crystal, in its magnetic order. Perturbation theory here doesn't take that functional with spin, so the electronic permittivity is HSE06's, on the same structure. In our tests HSE06's electronic permittivity was 5% below the measured one in MnO, and 7 to 25% below PBEsol+U's in four oxides."]}, "notes": ["A magnet's response isn't set up here in r²SCANh, so the crystal was relaxed again in r²SCAN. Its cell is then 0.9% larger, and its gap on the k-mesh is 1.21 eV.", "Our DFT code calculated the vibrations at Γ and the Born charges in r²SCAN, from the forces and the Berry phases with atoms moved, for the relaxed crystal, in its magnetic order. Perturbation theory here doesn't take that functional with spin, so the electronic permittivity is HSE06's, on the same structure. In our tests HSE06's electronic permittivity was 5% below the measured one in MnO, and 7 to 25% below PBEsol+U's in four oxides."], "values": {"electronic_permittivity": "3.92 (in HSE06, on the structure from r²SCAN)", "static_permittivity": 15.6, "refractive_index": "1.979 (in HSE06, on the structure from r²SCAN)", "birefringence": "0.087 (in HSE06, on the structure from r²SCAN)", "lowest_optical_vibration_at_Γ_in_cm⁻¹": "53 (in r²SCAN)", "highest_vibration_at_Γ_without_the_longitudinal_shift_in_cm⁻¹": "696 (in r²SCAN)", "highest_vibration_at_Γ_with_the_longitudinal_shift_in_cm⁻¹": 720}, "structure": {"cell": {"a": 5.708, "b": 5.866, "c": 10.098, "alpha": 74.14, "beta": 88.84, "gamma": 61.04}, "sites": [["Ba", "2i", 0.1278, 0.7396, 0.378], ["Ba", "2i", 0.2916, 0.4348, 0.8509], ["Cu", "2i", 0.3971, 0.1843, 0.215], ["Te", "1a", 0, 0, 0], ["Te", "1f", 0.5, 0, 0.5], ["O", "2i", 0.1572, 0.6399, 0.1255], ["O", "2i", 0.1644, 0.0973, 0.1241], ["O", "2i", 0.1674, 0.2002, 0.3752], ["O", "2i", 0.3229, 0.8848, 0.9085], ["O", "2i", 0.3711, 0.2734, 0.5938], ["O", "2i", 0.3798, 0.7962, 0.6406]], "relaxed_in": "r²SCANh", "starting_structure": "a calculated one from the Open Quantum Materials Database"}, "notes_on_the_results": {"notes": ["Electronic permittivity ε∞, with the ions held: principal values of 3.75, 3.89 and 4.10, with a mean of 3.92. Well below the gap and above the vibrations, the mean gives a refractive index of 1.979, and the birefringence is 0.087.", "Born charges in e, as means over directions, with their range over an element's sites: Ba +2.80 to +2.87, Cu +2.00, Te +4.61 to +5.50, O −2.26 to −1.99.", "Static permittivity, with the ions free and the cell held: principal values of 13.6, 16.1 and 17.3, with a mean of 15.6. Of the 11.7 that the ions add to the mean, 2.22 comes from the vibration at 112 cm⁻¹ (kinetic energy 43% Ba, 32% O and 23% Te), 1.29 from that at 129 cm⁻¹ (55% Ba, 16% Te, 15% Cu and 14% O) and 0.94 from that at 147 cm⁻¹ (40% Cu, 28% Te, 16% Ba and 15% O). The lowest vibration that adds 0.1 or more is at 59 cm⁻¹ (55% Ba, 25% Te and 18% O), and adds 0.12. The polar vibrations' mean frequency, weighted by what each adds and taken over inverse squares, is 135 cm⁻¹.", "Optical vibrations at Γ, without the longitudinal shift, run from 53 to 696 cm⁻¹, and number 57. The lowest one's kinetic energy is 50% O, 40% Ba and 11% Cu, and the highest one's 87% O and 12% Te. With the field that a long polar wave brings, the highest frequency in any direction is 720 cm⁻¹.", "For comparison, the crystal was relaxed again and calculated wholly in PBEsol, with a U of 7 eV on Cu. Its volume there is 1.2% smaller. That gives a mean electronic permittivity of 4.84 and a static one of 17.1, with the lowest vibration at 57 cm⁻¹."]}, "run_times": {"this_calculation": ["Our DFT code, r²SCAN single point, 2 runs (40 atoms, spin-polarised): 25 s (16 k-points) and 35 s (72 k-points) on 16 vCPUs.", "Our DFT code, r²SCAN relaxation (40 atoms, 16 k-points, spin-polarised, 7 steps): 34 s on 16 vCPUs (AMD EPYC).", "Our DFT code, r²SCAN single point with band energies, 3 runs (40 atoms, 72 k-points, spin-polarised): from 65 s (bands at 53 k-points) to 4.2 min (bands at 15 k-points) on 16 vCPUs, summing to 6.5 min.", "Our DFT code, r²SCAN finite-difference Γ-point phonons with their ground state (40 atoms, 48 k-points, spin-polarised): 2.8 h on 16 vCPUs (AMD EPYC).", "Our DFT code, r²SCAN single point with Berry-phase polarisation, 61 runs (40 atoms, 112 k-points, spin-polarised): 6.0 to 21 min each on 16 vCPUs, summing to 10 h.", "Our DFT code, HSE06 single point (40 atoms, 16 k-points, spin-polarised): 1.9 min on 16 vCPUs (AMD EPYC).", "Our DFT code, HSE06 DFPT permittivity and Born charges with their ground state (40 atoms, 16 k-points, spin-polarised): 1.9 h on 32 vCPUs (Intel Xeon).", "Our DFT code, PBEsol+U single point, 3 runs (40 atoms, spin-polarised): from 9 s (16 k-points) to 48 s (84 k-points) on 16 vCPUs, summing to 84 s.", "Our DFT code, PBEsol+U search for the lowest filling of the orbitals (40 atoms, 6 k-points, spin-polarised, light settings): 24 s on 4 vCPUs (AMD EPYC).", "Our DFT code, PBEsol+U relaxation (40 atoms, 16 k-points, spin-polarised, 7 steps): 21 s on 16 vCPUs (AMD EPYC).", "Our DFT code, PBEsol+U single point with band energies, 2 runs (40 atoms, 84 k-points, spin-polarised): 36 s (bands at 29 k-points) and 64 s (bands at 85 k-points) on 16 vCPUs (AMD EPYC).", "Our DFT code, PBEsol+U DFPT Γ-point phonons, permittivity and Born charges with their ground state (40 atoms, 36 k-points, 96-point k-mesh for the field's response in a reduced basis, spin-polarised): 2.0 h on 32 vCPUs (AMD EPYC).", "Together these used 340 vCPU-hours."]}}